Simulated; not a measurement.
{"formula": "ScCoGa4", "space_group": "Cmcm", "property": "plasma frequency and Fermi velocity", "method": {"name": "r²SCAN", "program": "The DFT code and BoltzTraP2 26.3.1", "known_error": "In our tests on 28 metals, its plasma frequencies missed the measured ones by 13% in the median and were mostly too high, most of all in the magnets Fe and FeSn, at 1.7 and 2.6 times the measured."}, "notes": ["BoltzTraP2 interpolated the bands from 1326 irreducible k-points. The sums over the Fermi surface are at 300 K, without spin–orbit coupling. The plasma frequency is Drude's, unscreened. All electrons are taken to have one mean free path λ, which isn't calculated. Correlations that make electrons heavier are left out.", "The remaining notes are on the crystal's structure and ground state.", "r²SCAN puts the magnetic metals Cr, Fe and Co too low in energy beside many of their compounds, so one that has been made can seem unstable, most of all where that element is among its competing phases."], "structure": {"cell": {"a": 3.982, "b": 14.829, "c": 6.371}, "sites": [["Sc", "4c", 0, 0.3743, 0.25], ["Co", "4c", 0, 0.7226, 0.25], ["Ga", "4a", 0, 0, 0], ["Ga", "4c", 0, 0.5669, 0.25], ["Ga", "8f", 0, 0.1844, 0.0478]], "relaxed_in": "r²SCAN", "starting_structure": "a calculated one from the Alexandria database"}, "values": {"plasma_frequency_eV": 4.41, "rms_fermi_velocity_1e5_m_per_s": 5.94, "resistivity_times_mean_free_path_1e-16_ohm_m2": 15.9, "lowest_plasma_frequency_eV": 2.98, "highest_plasma_frequency_eV": 5.38, "resistivity_times_mean_free_path_along_best_axis_1e-16_ohm_m2": 10.3, "resistivity_times_mean_free_path_along_worst_axis_1e-16_ohm_m2": 31.5}, "ground_state": {"method": "r²SCAN", "program": "dft", "energy_above_hull_meV_per_atom": 56, "magnetic_order": "none"}, "notes_on_the_results": {"notes": ["The plasma frequency is 5.38 eV along a, 4.52 along c and 2.98 along b, with a root mean square of 4.41. On their own k-mesh, these sums have 0.33 states per eV and atom at the Fermi level.", "The resistivity times λ is 10.3 × 10⁻¹⁶ Ω m² along a, 16.5 along c and 31.5 along b, with a harmonic mean of 15.9."]}, "run_times": {"this_property": ["r²SCAN single point with band energies, 7 runs (12 atoms, 240 k-points): from 10 s (bands at 83 k-points) to 34 s (bands at 1,326 k-points) on 16 vCPUs (AMD EPYC), summing to 2.2 min.", "BoltzTraP2, band interpolation and Boltzmann transport, 4 runs (12 atoms, 6 bands): from 5 s (83 irreducible k-points) to 12 s (1,326 irreducible k-points) on 4 vCPUs (AMD EPYC), summing to 30 s.", "Together these used 37 vCPU-minutes."]}}